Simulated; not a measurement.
{"formula": "Y4N2S3", "space_group": "Pnnm", "property": "point defect", "of": {"defect": "S vacancy", "site": ["S", "4g", 0.2974, 0.7972, 0]}, "method": {"name": "r²SCAN supercell at one k-point, searched from several starting structures in PBEsol, corrected for its size, and set against HSE06's band edges", "program": "VASP 6.6.1, with our DFT code for the band edges and the permittivity, and pydefect 0.10.1 for the correction", "known_error": "Seven anion vacancies' levels were 0.6 eV from measured ones on average; formation energies were 0.5 eV off for Schottky and Frenkel pairs, nearly all in halides, and a like calculation of neutral oxygen vacancies was 0.8 eV off."}, "notes": ["The remaining notes are on the crystal's structure and ground state.", "The gap in r²SCAN is typically 20 to 30% too narrow, by our tests."], "caution": "Some of these results are doubtful; see the notes after them.", "structure": {"cell": {"a": 6.567, "b": 14.654, "c": 3.807}, "sites": [["Y", "4g", 0.213, 0.4366, 0], ["Y", "4g", 0.2849, 0.1552, 0], ["N", "4g", 0.1231, 0.5835, 0], ["S", "2a", 0, 0, 0], ["S", "4g", 0.2974, 0.7972, 0]], "relaxed_in": "r²SCAN", "starting_structure": "a calculated one from the Materials Project"}, "values": {"host_band_gap_eV": 2.13, "stable_charges": [2, 1, 0], "further_charges_may_be_stable": true, "transition_levels": [{"charges": "+2/+1", "above_valence_band_eV": 1.93, "below_conduction_band_eV": 0.2, "kind": "shallow donor"}, {"charges": "+1/0", "above_valence_band_eV": 2.08, "below_conduction_band_eV": 0.05, "kind": "shallow donor"}], "formation_energy_with_fermi_level_at_valence_band_top_eV": {"+2": -1.89, "+1": 0.04, "0": 2.11}, "formation_energy_with_fermi_level_in_mid_gap_eV": 0.23, "growth_for_these_energies": {"favours_the_defect": "most", "chemical_potentials_from_elements_at_0_K_eV": {"S": -2.83}, "in_equilibrium_with": ["the phases into which the crystal would decompose, in its place", "solid YN from the Materials Project", "solid Y₃NS₃ (structure by analogy)", "solid Y₅S₆ from Alexandria"]}, "opposite_growth": {"chemical_potentials_from_elements_at_0_K_eV": {"S": -2.11}, "in_equilibrium_with": ["the phases into which the crystal would decompose, in its place", "N₂ gas at 1000 K and 1 bar", "solid YN from the Materials Project", "solid Y₃NS₃ (structure by analogy)"], "adds_to_formation_energy_eV": 0.72}}, "ground_state": {"method": "r²SCAN", "program": "our DFT code", "energy_above_hull_meV_per_atom": 42, "magnetic_order": "none"}, "notes_on_the_results": {"notes": ["Charges from +2 to 0 were calculated, in a supercell of 72 atoms whose images lie 10.1 Å apart. There, at one mean-value k-point, away from Γ, VASP relaxed six defect structures with PBEsol, and then, with r²SCAN, the best at each charge that the defect held. A relaxation stops, often at its first step in the second functional, once it is predicted to gain under 4 meV more in the first or 8 meV in the second, and that gain is counted. One that runs out of steps may have up to 50 meV left. The size correction (after Kumagai and Oba) uses a static permittivity of 14.9 to 16.5 by axis. Of two sites it is on the one that is lowest at a charge of +2, by 0.08 eV in PBEsol. Its other charges were started only there, and on another site its levels may differ.", "Aligned by the mean electrostatic potential, HSE06's valence-band top lies 0.49 eV below r²SCAN's, and its conduction-band bottom 0.13 eV above r²SCAN's, whose gap is 1.51 eV with the supercell's settings. Unless it is said below, a deep level stays put while those edges move, so its depth changes by that edge's shift.", "The level (+2/+1) is shallow: no deeper state of its electron was found by a search that began in PBEsol, and a hydrogen-like model with a calculated band mass of 0.89 free-electron masses binds it by roughly 0.2 eV. The level (+1/0) is shallow: no deeper state of its electron was found by a search that began in PBEsol, and a hydrogen-like model with a calculated band mass of 0.89 free-electron masses binds it by roughly 0.051 eV.", "At a charge of +2, its 5 nearest Y (at first 2.79 to 2.87 Å away) move by 0.1 to 0.4 Å outwards, and its 3 nearest N (at first 3.35 Å away) move about 0.1 Å inwards.", "These energies put the crystal 20 meV per atom above its competing phases of other formulas, which is within the functional's error, so it is taken as level with them, which narrows the chemical potentials' range or fixes them.", "No run was made at a negative charge, since the search stops where PBEsol shows no level of the defect's own for more electrons, so such a state isn't ruled out.", "With the Fermi level at the valence-band top, N on S's site and a distant vacancy of N together cost 1.5 eV less, so there this vacancy may turn into such a pair.", "N₂ is taken as no richer than at 1000 K and 1 bar, and all else is at 0 K. With the Fermi level less than 0.95 eV above the valence-band top its energy is below zero, so it would form until it had pushed the Fermi level back.", "The remaining notes are on the crystal's structure and ground state.", "The crystal lies 42 meV per atom above another structure of this formula, one from the Materials Project in space group C2/m."]}, "run_times": {"this_property": ["Our DFT code, r²SCAN single point (18 atoms, 24 k-points): 20 s on 4 vCPUs (Intel Xeon).", "Our DFT code, HSE06 single point with band energies (18 atoms, 40 k-points, bands at 3 k-points): 3.3 min on 16 vCPUs (Intel Xeon).", "Our DFT code, r²SCAN single point with band energies (18 atoms, 64 k-points, bands at 4 k-points): 29 s on 4 vCPUs (Intel Xeon).", "Our DFT code, r²SCAN DFPT Γ-point phonons, permittivity and Born charges with their ground state (18 atoms, 40 k-points, further k-points of its own for the field's response): 53 s on 16 vCPUs (Intel Xeon).", "pydefect, finite-size charge corrections, 8 runs: 2 to 4 s each on 4 vCPUs (AMD EPYC), summing to 22 s.", "Its runs, timed or not, include those on the perfect crystal, and any on an element, but not those behind its hull of competing phases."]}}